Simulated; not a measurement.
{"fragment": "Mo(cyclo[CCHCHCHCH])(CH2CHCH2)(CO)2", "formula": "MoC10H9O2", "face": "Mo(111)", "about": "Part of a network of reactions for the thermal atomic layer deposition of Mo on itself. The slab was cut from the crystal at rev-vdW-DF2's lattice (a = 3.149 Å), and is 9.7 Å thick, with its lowest 50% of atoms held. In rev-vdW-DF2 its surface energy is 8% above that of the lowest face that was tried, (110). In rev-vdW-DF2's tests of this slab with Cl, CO and an adatom, a finer k-mesh than the energies' moved an energy of adsorption by up to 0.03 eV (1.5%), a wider cell (where the site was the same) by 0.010 eV (0.6%), and more held layers by 0.06 eV (3.7%), where the percentages are of those energies' mean size.", "method": "Plane-wave PAW DFT. rev-vdW-DF2 made the structures and vibrations, from starts that learned potentials proposed, and r²SCAN+rVV10, optB88-vdW and RPBE are single points on those structures. optB88-vdW is close kin to rev-vdW-DF2, so their agreement shows little, and RPBE has no dispersion, so it binds large fragments too weakly. A star marks what is adsorbed. Each fragment is alone in its cell on a clean face, where a film that grows is crowded and rough. Energies are electronic, with no zero-point energy unless they say so. The slab is Mo108, with its lowest 54 atoms held, in a cell of 1.55 nm² by 27.5 Å, with a dipole correction. Its k-mesh is 2×2 shifted for structures and 2×2 shifted for energies, which are extrapolated from a Gaussian smearing of 0.2 eV. Each energy had a search for lower electronic states. rev-vdW-DF2's also tested for a magnet, and the other methods have spin only where it found one. Free molecules and solids were relaxed in rev-vdW-DF2 too, in cells and meshes of their own, and each method has one cutoff for them and the slab. Atoms count as bonded within 1.22 times the sum of their covalent radii plus 0.1 Å, and hollows of different stacking aren't told apart. Wavenumbers are with the slab held still, so by the reduced mass the stretch of a bond to one of its atoms is too low, by up to about half where that atom is much the lighter.", "search": "The learned potential PET-MAD relaxed 112 starts, which were made by docking it at random sites. It then tried 96 changes to the lowest. Another learned potential relaxed 144 more starts. DFT relaxed 4 of the proposed structures.", "known_errors": ["Against 9 binding energies of H, O and small molecules on Ru, Rh and Ir, derived from measurements, the mean absolute error was 0.33 eV (29% of the mean size) in rev-vdW-DF2, 0.49 (43%) in r²SCAN+rVV10, 0.33 (29%) in optB88-vdW and 0.29 (25%) in RPBE. In rev-vdW-DF2, all of them were too strong. RPBE's error is mostly that of NH₃ and two alkanes, which it binds too weakly or not at all. In rev-vdW-DF2, 7 differences between them of over 0.2 eV (0.61 on average) were 25% off, and 100% had the right sign. So rev-vdW-DF2 missed our pass mark (0.2 eV and 25%, with differences under 50% off and 85% right in sign). Trends between faces are barely tested. No measured case had a halogen, a precursor or a large ligand, or was on Mo or a compound.", "In all 26 whole reactions that were checked against tabulated enthalpies (of metal halides, carbonyls and RuO₄), all four methods put the way from the gaseous precursor to the film too far uphill, by a mean 1.6 to 1.9 eV a molecule (47% to 57% of the mean size). Their spread doesn't show this error, and how it's shared among the steps is unknown.", "A random 75 early fragments were searched again, about three times as hard and from another seed. In rev-vdW-DF2 that found a state over 0.1 eV lower (3% of a mean formation energy) in 6 of them, by at most 0.8 eV. The larger ones among them had had about 50 to 65 starts on PET-MAD, where later ones have 112."], "first_starts_that_became_something_else_on_PET-MAD": {"Mo(cyclo[CCHCHCHCH])(CH2CHCH2)(CO)* + CO*": 11, "Mo(cyclo[C(CH(CH2)2)CHCHCHCH])(CO)2*": 4, "Mo(cyclo[C(CH2CHCH2)CHCHCHCH])(CO)2*": 3, "Mo(cyclo[CCHCHCHCH])(CO)2* + CH2CHCH2*": 3, "others": 19}, "formation_energy_eV": {"reaction": "Mo(solid) + 10 CH4(g) + 2 H2O(g) → Mo(cyclo[CCHCHCHCH])(CH2CHCH2)(CO)2* + 17.5 H2(g)", "rev-vdW-DF2": 8.08, "r²SCAN+rVV10": 9.14, "optB88-vdW": 8.03, "RPBE": 11.91, "range": "3.88 eV, 42% of their mean size (1.11 eV without RPBE)", "signs": "agree"}, "in_rev-vdW-DF2": {"bonded": "Mo to 3 Mo; C to 1 Mo (×2); C to 2 Mo (×3); C to 4 Mo; O to 2 Mo; O to 1 Mo", "bonds_to_the_slab_Å": {"Mo1–Mo(s)": [2.57, 2.9, 3.06], "C2–Mo(s)": [2.28], "C5–Mo(s)": [2.28, 2.43], "C7–Mo(s)": [2.34, 2.35], "C10–Mo(s)": [2.14], "C19–Mo(s)": [2.19, 2.2, 2.28, 2.54], "O20–Mo(s)": [2.11, 2.25], "C21–Mo(s)": [2.13, 2.33], "O22–Mo(s)": [2.07]}, "own_bonds_Å": {"Mo1–C2": 2.53, "C2–C5": 1.51, "C5–C7": 1.5, "Mo1–C10": 2.28, "Mo1–C11": 2.33, "C10–C11": 1.45, "Mo1–C13": 2.36, "C11–C13": 1.42, "Mo1–C15": 2.36, "C13–C15": 1.43, "Mo1–C17": 2.32, "C10–C17": 1.45, "C15–C17": 1.42, "Mo1–C19": 2.11, "C19–O20": 1.38, "Mo1–C21": 2.04, "C21–O22": 1.29}, "bader_charge_e": -3.0, "bader_charges_e": {"Mo1": 1.15, "C2": -0.32, "C5": -0.29, "C7": -0.38, "C10": -0.46, "C11": -0.14, "C13": -0.14, "C15": -0.14, "C17": -0.13, "C19": -0.33, "O20": -1.06, "C21": 0.06, "O22": -1.11}, "work_function_eV": {"clean": 4.27, "with_it": 3.99}, "d_band_centre_of_the_bonded_atoms_when_clean_eV": -0.15, "largest_move_of_a_slab_atom_Å": 0.26, "wavenumbers_cm-1": "58 84 101 106 118 135 144 156 208 223 239 278 315 323 330 360 371 384 398 413 422 429 440 465 490 575 597 603 632 664 725 791 804 824 832 857 869 880 891 974 987 991 1001 1017 1040 1083 1092 1138 1148 1256 1257 1263 1323 1357 1375 1379 1383 2839 2880 2936 2959 3039 3093 3112 3123 3136", "poses_and_their_eV_above_it_on_the_structures_mesh": [["Mo to 3 Mo; C to 1 Mo (×2); C to 2 Mo (×3); C to 4 Mo; O to 2 Mo; O to 1 Mo", 0.0], ["Mo to 4 Mo; C to 1 Mo (×6); C to 2 Mo; C to 4 Mo; O to 1 Mo", 0.15], ["Mo to 6 Mo; C to 1 Mo (×3); C to 2 Mo (×3); O to 2 Mo; C to 3 Mo; O to 1 Mo", 0.41]], "structure_Å": "Mo1 0.00 0.00 1.86; C2 -2.45 0.22 2.47; H3 -2.09 0.99 3.18; H4 -2.66 -0.73 2.96; C5 -3.64 0.71 1.69; H6 -4.49 0.03 1.83; C7 -4.02 2.16 1.62; H8 -3.18 2.80 1.97; H9 -4.94 2.39 2.19; C10 2.22 -0.37 2.24; C11 1.87 0.85 2.96; H12 2.22 1.85 2.72; C13 0.91 0.55 3.97; H14 0.44 1.26 4.64; C15 0.69 -0.87 3.95; H16 0.01 -1.42 4.60; C17 1.50 -1.42 2.92; H18 1.52 -2.47 2.64; C19 -0.68 -1.63 0.70; O20 -1.04 -2.82 1.30; C21 -0.26 1.94 1.28; O22 -0.34 3.04 1.94; Mo(s) 0.26 1.34 -0.70; Mo(s) -2.00 0.07 0.24; Mo(s) 2.53 -0.06 0.14; Mo(s) -4.24 1.36 -0.58; Mo(s) -4.24 3.88 0.04; Mo(s) 0.19 -1.29 -1.38; Mo(s) -2.13 -2.56 -0.66; Mo(s) 0.23 -3.91 0.02; Mo(s) 0.14 3.93 0.13"}, "doubts": ["Some of these results are doubtful; see the notes after them."], "notes_on_the_results": {"doubts": ["In DFT 1 of its 4 starts didn't stay whole, and the lowest of those became Mo(cyclo[CCHCHCHCH])(CH2CHCH2)(CO)* + CO*, so this minimum may be a high and short-lived one, whose energy is no guide to how strongly the face binds it."]}, "run_times": ["a search for a fragment's poses with the learned potential PET-MAD (130 atoms): 1,638 s on 16 vCPUs (AMD EPYC).", "relaxations with a learned potential, and not DFT (130 atoms): 44 s on one shared H100.", "rev-vdW-DF2 relaxation of a slab, 5 runs (108 to 130 atoms): 110 to 2,334 s each on 16 vCPUs (AMD EPYC, Intel Xeon).", "rev-vdW-DF2 single point on a slab, with a search for lower electronic states, 3 runs (108 to 130 atoms): 54 to 739 s each on 16 vCPUs (AMD EPYC).", "r²SCAN+rVV10 single point on a slab, with a search for lower electronic states, 2 runs (108 to 130 atoms): 330 to 557 s each on 16 vCPUs (Intel Xeon).", "optB88-vdW single point on a slab, with a search for lower electronic states, 2 runs (108 to 130 atoms): 64 to 81 s each on 16 vCPUs (AMD EPYC).", "RPBE single point on a slab, with a search for lower electronic states, 2 runs (108 to 130 atoms): 70 to 75 s each on 16 vCPUs (AMD EPYC).", "rev-vdW-DF2 force constants of an adsorbate by finite differences in the DFT code, 4 runs (130 atoms): 1,739 to 3,878 s each on 16 vCPUs (AMD EPYC, Intel Xeon)."]}